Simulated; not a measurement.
{"series": "the band offsets of Al₂O₃ on GaN(0001) and of stacks of the same bonding, by the channel's share of Al", "what_changes": "the channel's share of Al", "about": "These values are gathered from the members' own records, and the series may have further members that aren't given here. A pair of members is compared in the methods that have both. The methods disagree on it if two put it in opposite orders, each by more than any stated margin, and it's otherwise too close to tell if one is within that margin. Signs are counted likewise. A percentage is null where the mean size is within the margin. Agreement between methods doesn't show that they're right.", "quantities": [{"quantity": "the barrier for holes at interface 1, in eV", "methods_and_checks": ["Plane-wave PAW DFT, with waves that fade out about a cutoff of 510 eV and end at 561, the one k-point (¼, ¼, ¼) and 0.01 eV of Gaussian smearing. The meta-GGA r²SCAN and the screened hybrid HSE06 each relaxed all the atoms, at a fixed lattice. A layer's band edges are calculated apart, in the same functional on a k-mesh, and lined up by the potential at its inner atoms. They are the bulk material's, and lack a thin layer's confinement, though a monolayer's are those of the lone sheet. A crystal's have r²SCAN's shift from spin–orbit coupling, which nothing else has, and a glass's lie in the tails of its bands. Against 36 measured valence offsets at insulators, HSE06 was 0.73 eV off on average (36% of their size), mostly too low. That missed our marks, but beat predicting no change between like cases. Against 21 measured barriers for electrons, counted from either edge of the channel, HSE06 was 0.62 eV off on average (19% of their size). That missed our marks, but beat predicting no change between like cases. Laboratories differ by over 1 eV on several of these pairs, and many samples have an interlayer that these stacks lack."], "members": [{"member": "0% (from GaN into amorphous Al₂O₃)", "note": "This stack's HSE06 barrier for holes from GaN into amorphous Al₂O₃, at its (0001) face, is 0.65 eV (60%) under the median of 5 laboratories' measurements, which span 1.4 eV.", "HSE06": 0.42, "HISS": 0.66, "TASK": 0.27, "r²SCAN": 0.15}, {"member": "25% (from Al₀.₂₅Ga₀.₇₅N into amorphous Al₂O₃)", "note": "This stack's HSE06 barrier for holes from Al₀.₂₅Ga₀.₇₅N into amorphous Al₂O₃, at its (0001) face, is 0.77 eV (77%) under the median of 2 laboratories' measurements.", "HSE06": 0.23, "HISS": 0.44, "TASK": 0.08, "r²SCAN": -0.03}], "agreement": {"margin": 0.05, "HISS against HSE06": {"on_each_member's_sign": {"agree": 2, "disagree": 0}, "on_each_pair's_order": {"agree": 1, "disagree": 0}, "mean_difference": 0.225, "mean_absolute_difference_as_percent_of_the_mean_size": 69.2, "mean_absolute_difference_in_changes_between_members_as_percent_of_their_mean_size": 15.8}, "TASK against HSE06": {"on_each_member's_sign": {"agree": 2, "disagree": 0}, "on_each_pair's_order": {"agree": 1, "disagree": 0}, "mean_difference": -0.15, "mean_absolute_difference_as_percent_of_the_mean_size": 46.2, "mean_absolute_difference_in_changes_between_members_as_percent_of_their_mean_size": 0.0}, "r²SCAN against HSE06": {"on_each_member's_sign": {"agree": 1, "disagree": 0, "too_close_to_tell": 1}, "on_each_pair's_order": {"agree": 1, "disagree": 0}, "mean_difference": -0.265, "mean_absolute_difference_as_percent_of_the_mean_size": 81.5, "mean_absolute_difference_in_changes_between_members_as_percent_of_their_mean_size": 5.3}}}, {"quantity": "the barrier for electrons at interface 1, in eV", "methods_and_checks": ["Plane-wave PAW DFT, with waves that fade out about a cutoff of 510 eV and end at 561, the one k-point (¼, ¼, ¼) and 0.01 eV of Gaussian smearing. The meta-GGA r²SCAN and the screened hybrid HSE06 each relaxed all the atoms, at a fixed lattice. A layer's band edges are calculated apart, in the same functional on a k-mesh, and lined up by the potential at its inner atoms. They are the bulk material's, and lack a thin layer's confinement, though a monolayer's are those of the lone sheet. A crystal's have r²SCAN's shift from spin–orbit coupling, which nothing else has, and a glass's lie in the tails of its bands. Against 36 measured valence offsets at insulators, HSE06 was 0.73 eV off on average (36% of their size), mostly too low. That missed our marks, but beat predicting no change between like cases. Against 21 measured barriers for electrons, counted from either edge of the channel, HSE06 was 0.62 eV off on average (19% of their size). That missed our marks, but beat predicting no change between like cases. Laboratories differ by over 1 eV on several of these pairs, and many samples have an interlayer that these stacks lack."], "members": [{"member": "0% (from GaN into amorphous Al₂O₃)", "note": "This stack's HSE06 barrier for electrons from GaN into amorphous Al₂O₃, at its (0001) face, is 0.40 eV (18%) under one laboratory's measurement.", "HSE06": 1.8, "HISS": 1.79, "TASK": 2.74, "r²SCAN": 1.86}, {"member": "25% (from Al₀.₂₅Ga₀.₇₅N into amorphous Al₂O₃)", "note": "This stack's HSE06 barrier for electrons from Al₀.₂₅Ga₀.₇₅N into amorphous Al₂O₃, at its (0001) face, is 0.64 eV (30%) under one laboratory's measurement.", "HSE06": 1.5, "HISS": 1.47, "TASK": 2.36, "r²SCAN": 1.51}], "agreement": {"margin": 0.05, "HISS against HSE06": {"on_each_member's_sign": {"agree": 2, "disagree": 0}, "on_each_pair's_order": {"agree": 1, "disagree": 0}, "mean_difference": -0.02, "mean_absolute_difference_as_percent_of_the_mean_size": 1.2, "mean_absolute_difference_in_changes_between_members_as_percent_of_their_mean_size": 6.7}, "TASK against HSE06": {"on_each_member's_sign": {"agree": 2, "disagree": 0}, "on_each_pair's_order": {"agree": 1, "disagree": 0}, "mean_difference": 0.9, "mean_absolute_difference_as_percent_of_the_mean_size": 54.5, "mean_absolute_difference_in_changes_between_members_as_percent_of_their_mean_size": 26.7}, "r²SCAN against HSE06": {"on_each_member's_sign": {"agree": 2, "disagree": 0}, "on_each_pair's_order": {"agree": 1, "disagree": 0}, "mean_difference": 0.035, "mean_absolute_difference_as_percent_of_the_mean_size": 2.1, "mean_absolute_difference_in_changes_between_members_as_percent_of_their_mean_size": 16.7}}}, {"quantity": "the barrier for holes at interface 2, in eV", "methods_and_checks": ["Plane-wave PAW DFT, with waves that fade out about a cutoff of 510 eV and end at 561, the one k-point (¼, ¼, ¼) and 0.01 eV of Gaussian smearing. The meta-GGA r²SCAN and the screened hybrid HSE06 each relaxed all the atoms, at a fixed lattice. A layer's band edges are calculated apart, in the same functional on a k-mesh, and lined up by the potential at its inner atoms. They are the bulk material's, and lack a thin layer's confinement, though a monolayer's are those of the lone sheet. A crystal's have r²SCAN's shift from spin–orbit coupling, which nothing else has, and a glass's lie in the tails of its bands. Against 36 measured valence offsets at insulators, HSE06 was 0.73 eV off on average (36% of their size), mostly too low. That missed our marks, but beat predicting no change between like cases. Against 21 measured barriers for electrons, counted from either edge of the channel, HSE06 was 0.62 eV off on average (19% of their size). That missed our marks, but beat predicting no change between like cases. Laboratories differ by over 1 eV on several of these pairs, and many samples have an interlayer that these stacks lack."], "members": [{"member": "0% (from GaN into amorphous Al₂O₃)", "note": "This stack's HSE06 barrier for holes from GaN into amorphous Al₂O₃, at its (000-1) face, is 0.56 eV (28%) under one laboratory's measurement.", "HSE06": 1.44, "HISS": 1.71, "TASK": 1.27, "r²SCAN": 1.17}, {"member": "25% (from Al₀.₂₅Ga₀.₇₅N into amorphous Al₂O₃)", "HSE06": 1.03, "HISS": 1.26, "TASK": 0.84, "r²SCAN": 0.76}], "agreement": {"margin": 0.05, "HISS against HSE06": {"on_each_member's_sign": {"agree": 2, "disagree": 0}, "on_each_pair's_order": {"agree": 1, "disagree": 0}, "mean_difference": 0.25, "mean_absolute_difference_as_percent_of_the_mean_size": 20.2, "mean_absolute_difference_in_changes_between_members_as_percent_of_their_mean_size": 9.8}, "TASK against HSE06": {"on_each_member's_sign": {"agree": 2, "disagree": 0}, "on_each_pair's_order": {"agree": 1, "disagree": 0}, "mean_difference": -0.18, "mean_absolute_difference_as_percent_of_the_mean_size": 14.6, "mean_absolute_difference_in_changes_between_members_as_percent_of_their_mean_size": 4.9}, "r²SCAN against HSE06": {"on_each_member's_sign": {"agree": 2, "disagree": 0}, "on_each_pair's_order": {"agree": 1, "disagree": 0}, "mean_difference": -0.27, "mean_absolute_difference_as_percent_of_the_mean_size": 21.9, "mean_absolute_difference_in_changes_between_members_as_percent_of_their_mean_size": 0.0}}}, {"quantity": "the barrier for electrons at interface 2, in eV", "methods_and_checks": ["Plane-wave PAW DFT, with waves that fade out about a cutoff of 510 eV and end at 561, the one k-point (¼, ¼, ¼) and 0.01 eV of Gaussian smearing. The meta-GGA r²SCAN and the screened hybrid HSE06 each relaxed all the atoms, at a fixed lattice. A layer's band edges are calculated apart, in the same functional on a k-mesh, and lined up by the potential at its inner atoms. They are the bulk material's, and lack a thin layer's confinement, though a monolayer's are those of the lone sheet. A crystal's have r²SCAN's shift from spin–orbit coupling, which nothing else has, and a glass's lie in the tails of its bands. Against 36 measured valence offsets at insulators, HSE06 was 0.73 eV off on average (36% of their size), mostly too low. That missed our marks, but beat predicting no change between like cases. Against 21 measured barriers for electrons, counted from either edge of the channel, HSE06 was 0.62 eV off on average (19% of their size). That missed our marks, but beat predicting no change between like cases. Laboratories differ by over 1 eV on several of these pairs, and many samples have an interlayer that these stacks lack."], "members": [{"member": "0% (from GaN into amorphous Al₂O₃)", "HSE06": 0.79, "HISS": 0.74, "TASK": 1.74, "r²SCAN": 0.84}, {"member": "25% (from Al₀.₂₅Ga₀.₇₅N into amorphous Al₂O₃)", "HSE06": 0.7, "HISS": 0.65, "TASK": 1.61, "r²SCAN": 0.72}], "agreement": {"margin": 0.05, "HISS against HSE06": {"on_each_member's_sign": {"agree": 2, "disagree": 0}, "on_each_pair's_order": {"agree": 1, "disagree": 0}, "mean_difference": -0.05, "mean_absolute_difference_as_percent_of_the_mean_size": 6.7, "mean_absolute_difference_in_changes_between_members_as_percent_of_their_mean_size": 0.0}, "TASK against HSE06": {"on_each_member's_sign": {"agree": 2, "disagree": 0}, "on_each_pair's_order": {"agree": 1, "disagree": 0}, "mean_difference": 0.93, "mean_absolute_difference_as_percent_of_the_mean_size": 124.8, "mean_absolute_difference_in_changes_between_members_as_percent_of_their_mean_size": 44.4}, "r²SCAN against HSE06": {"on_each_member's_sign": {"agree": 2, "disagree": 0}, "on_each_pair's_order": {"agree": 1, "disagree": 0}, "mean_difference": 0.035, "mean_absolute_difference_as_percent_of_the_mean_size": 4.7, "mean_absolute_difference_in_changes_between_members_as_percent_of_their_mean_size": 33.3}}}]}